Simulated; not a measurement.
{"formula": "HfIrPdZn", "space_group": "F-43m", "property": "optical response and colour of a metal", "method": {"name": "r²SCAN", "program": "dft", "known_error": "In our tests on 21 metals, its reflectance near 633 nm missed the measured one by 4 percentage points in the median, but by 19 to 28 in copper, TiN and AuAl₂, and in an earlier test by 38 in VN."}, "notes": ["The spectrum is that of independent particles, without local fields or spin–orbit coupling. The free electrons' damping isn't calculated, but taken as 0.1 eV. The transitions between bands are smeared by 0.1 eV, and their lifetimes, which would smooth peaks and dips, are left out.", "A reflectance is a flat surface's at normal incidence, and the colour is that of its mirror reflection in daylight. They and ε are means over polarisations. The film is free-standing and has that mean ε, and the sunlight is AM1.5G. The sphere is far smaller than the wavelength, and a value for a range is a mean over photon energy. The dip is the lowest clear local minimum from 390 to 750 nm, and its place is only rough.", "The lowest plasmon is taken as the first energy at which ε₁ rises through zero with an ε₂ under 2, or under 5 if that zero is sharp. The strongest peak of energy loss can lie far higher. Over 8 eV ε₁ often grazes zero, so the plasmon can be many eV wide, and another zero could have counted. Its energy hasn't been tested against measurement."], "values": {"unscreened_plasma_energy_of_free_electrons_eV": 5.68, "lowest_plasmon_eV": 14.46, "interband_onset_eV": null, "reflectance_percent": {"450 nm": 38, "550 nm": 43, "633 nm": 50, "650 nm": 53}, "permittivity_at_633_nm": {"ε1": -3.0, "ε2": 11}, "dip_in_reflectance": {"wavelength_nm": 480, "reflectance_percent": 35}, "interband_ε2": {"0.5 eV": 40, "0.75 eV": 45, "1 eV": 40, "1.25 eV": 24, "1.5 eV": 13, "2 eV": 10, "3 eV": 12, "5 eV": 11}, "plasmonic_quality_−ε1/ε2_at_633_nm": 0.28, "colour_CIELAB": {"L*": 72, "a*": 5, "b*": 7, "C*": 9}, "sunlight_absorbed_by_an_opaque_piece_percent": 40, "daylight_through_a_10_nm_film_percent": 40, "absorption_of_a_small_sphere_in_water_um2_per_um3": {"400 to 700 nm": 19, "700 to 1350 nm": 5.9}, "mean_interband_ε2_from_800_to_2500_nm": 33}, "structure": {"cell": {"a": 6.316}, "sites": [["Hf", "4a", 0, 0, 0], ["Ir", "4c", 0.25, 0.25, 0.25], ["Pd", "4d", 0.75, 0.75, 0.75], ["Zn", "4b", 0.5, 0.5, 0.5]], "relaxed_in": "r²SCAN", "starting_structure": "a calculated one from the Alexandria database"}, "ground_state": {"method": "r²SCAN", "program": "dft", "energy_above_hull_meV_per_atom": 80, "magnetic_order": "none"}, "notes_on_the_results": {"notes": ["The mean ε₁ first rises through zero at 2.26 eV, but with an ε₂ of 10 that is too damped to count as a plasmon. The lowest zero that is sharp, or has little loss, is the plasmon at 14.46 eV.", "Up to 8 eV, the mean ε₂ of the transitions between bands has local peaks of 50 at 0.8 eV, 14 at 3.7 eV and 13 at 5.4 eV. It is already over 1 at 0.3 eV, the lowest energy that is looked at, so no onset is given. A clear window, in which it stays under 1 just above the plasmon, is looked for only where the plasmon lies under 5 eV.", "Between 0.5 and 5 eV, a small sphere of it in water absorbs with its most prominent peak at 2.38 eV, where its cross-section for each volume is 22 μm² per μm³ and ε is 0.97 + 9.5i. By 5 eV that cross-section has risen further, to 36. The sphere's plasmon needs ε₁ near −3.5 and a small ε₂."]}, "run_times": {"this_property": ["r²SCAN single point with independent-particle optics (4 atoms, 1,024 k-points, 73 bands, k·p interpolation between the k-points): 45 s on 4 vCPUs (Intel Xeon)."]}}